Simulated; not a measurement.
{"formula": "La3Pd4Zn2", "space_group": "C2/m", "property": "electric field gradients and quadrupole couplings", "method": {"name": "r²SCAN", "program": "our DFT code", "known_error": "In our tests on 74 crystals, 83 quadrupole couplings of various elements lay typically 10% from the measured ones, and within 25% four times in five, though small ones can be far off."}, "notes": ["The gradients are for atoms at rest. Vzz is the tensor's principal value of largest size. A coupling is the size of eQVzz/h, for the isotope's tabulated quadrupole moment Q (Stone, IAEA, INDC(NDS)-0833, 2021). A site's number counts its element's sites in the structure's order."], "caution": "Some of these results are doubtful; see the notes after them.", "structure": {"cell": {"a": 11.415, "b": 4.324, "c": 8.818, "beta": 113.56}, "sites": [["La", "2a", 0, 0, 0], ["La", "4i", 0.3553, 0, 0.311], ["Pd", "4i", 0.0817, 0, 0.4121], ["Pd", "4i", 0.2911, 0, 0.9312], ["Zn", "4i", 0.3461, 0, 0.6759]], "relaxed_in": "r²SCAN", "starting_structure": "a calculated one from the Alexandria database"}, "values": {"sites": {"La1": {"Vzz_1e21_V_per_m2": 1.91, "asymmetry": 0.35, "Vzz_axis": "at 70° to its shortest bond (to Pd)", "isotope": "139La", "quadrupole_coupling_size_MHz": 9.5, "highest_NQR_line_MHz": 2.01}, "La2": {"Vzz_1e21_V_per_m2": -3.44, "asymmetry": 0.92, "Vzz_axis": "along b", "isotope": "139La", "quadrupole_coupling_size_MHz": 17.1, "highest_NQR_line_MHz": 3.33}, "Pd1": {"Vzz_1e21_V_per_m2": -6.06, "asymmetry": 0.97, "isotope": "105Pd", "quadrupole_coupling_size_MHz": 96.7, "highest_NQR_line_MHz": 25.7}, "Pd2": {"Vzz_1e21_V_per_m2": 11.6, "asymmetry": 0.97, "isotope": "105Pd", "quadrupole_coupling_size_MHz": 185, "highest_NQR_line_MHz": 49.2}, "Zn": {"Vzz_1e21_V_per_m2": 5.21, "asymmetry": 0.59, "isotope": "67Zn", "quadrupole_coupling_size_MHz": 15.4, "highest_NQR_line_MHz": 4.35}}}, "ground_state": {"method": "r²SCAN", "program": "our DFT code", "energy_above_hull_meV_per_atom": 11, "magnetic_order": "none"}, "notes_on_the_results": {"notes": ["The gradient at Pd1 and Pd2 is what is left of large parts that cancel. In our repeats of gradients over 0.3 × 10²¹ V/m² that passed our other checks, our DFT code's and VASP's sizes differed by over a quarter at 3 of 36 sites of Pd and 12 of 55 of Pt.", "At Pd1, Pd2 and Zn, a coarser mesh of k-points may change the gradient by up to a quarter, or by 0.04 × 10²¹ V/m² where it is small.", "Where the asymmetry is near 1, Vzz's sign and axis say little."]}, "run_times": {"this_property": ["Our DFT code, r²SCAN single point with electric field gradients, 2 runs (9 atoms): 26 s (972 k-points) and 47 s (2,112 k-points) on 16 vCPUs (AMD EPYC)."]}}